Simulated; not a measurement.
{"formula": "RbCaF3", "space_group": "Pm-3m", "property": "relaxed structure and ground state", "method": {"name": "LDA", "program": "dft", "in_general": "The crystal is relaxed with density functional theory in a plane-wave PAW code, using LDA, the local density approximation, with spin. DFT starts from a learned potential's guess (PET-MAD or PET-OMat) where that lies near the starting structure, and from the starting structure too where the guess goes far. A few collinear magnetic orders are tried wherever a moment survives, and the relaxation keeps the starting symmetry unless such an order lowers it. All this is at 0 K, for perfectly ordered crystals, without zero-point energy, spin–orbit coupling, a Hubbard U or long-range dispersion forces.", "caveats": ["Its PAW files were made for PBE, and in tests two programs' LDA formation energies typically differed by 0.01 eV per atom, and by 0.02 in oxides."]}, "structure": {"cell": {"a": 4.348}, "sites": [["Rb", "1a", 0, 0, 0], ["Ca", "1b", 0.5, 0.5, 0.5], ["F", "3c", 0, 0.5, 0.5]], "relaxed_in": "LDA", "starting_structure": "a measured one from the Crystallography Open Database", "before_relaxation": {"space_group": "Pm-3m", "cell": {"a": 4.445}, "sites": [["Rb", "1a", 0, 0, 0], ["Ca", "1b", 0.5, 0.5, 0.5], ["F", "3c", 0, 0.5, 0.5]]}}, "values": {"volume_Å3_per_atom": 16.44, "density_g_per_cm3": 3.69, "formation_energy_eV_per_atom": -3.674, "band_gap_eV": 6.64, "least_direct_gap_eV": 6.73, "magnetic_order": "none"}, "measured": ["Measured at an unlisted temperature: a = 4.445 Å (Journal of Physics C 14, 1713, 1981; COD 1530112). The relaxed volume is 6.4% smaller."], "notes_on_the_results": {"notes": ["Relaxed RbCaF₃: space group Pm-3m, 5 atoms in the primitive cell, 16.44 Å³ per atom, 3.69 g/cm³", "Neighbours: Rb has 12 F at 3.07 Å [RbF₁₂ cuboctahedron]. Ca has 6 F at 2.17 Å [CaF₆ octahedron]. F has 2 Ca at 2.17 Å (180° apart) and 4 Rb at 3.07 Å. The shortest Rb–Ca distance is 3.77 Å.", "Formation energy: −3.674 eV per atom, from bcc Rb (space group Im-3m), fcc Ca (space group Fm-3m) and F₂ molecules.", "Magnetism: no moments survive from a start with parallel spins.", "Band gap (LDA): 6.64 eV, indirect, from R to Γ. The least direct gap is 6.73 eV, at Γ."]}, "run_times": {"this_calculation": ["LDA single point, 2 runs (5 atoms): 3 s (108 k-points, spin-polarised) and 3 s (500 k-points) on 4 vCPUs (Intel Xeon).", "LDA relaxation (5 atoms, 108 k-points, 4 steps): 4 s on 4 vCPUs (Intel Xeon).", "LDA single point with band energies, 2 runs (5 atoms, 108 k-points): 3 s (bands at 49 k-points) and 3 s (bands at 4 k-points) on 4 vCPUs (Intel Xeon).", "Together these used 64 vCPU-seconds."]}}